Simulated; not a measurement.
{"subject": "A step of wet etching: the Si–F bond of Si(OH)F₂–F, attacked in water by H₃O⁺ (hydrolysis), with 3 further water molecules", "context": "The molecule can be a dissolved product of etching. The etchant is met in acid baths. Clusters and etchants are crossed systematically, so this needn't be a workable etch, and one step's rate isn't a film's etch rate.", "cluster_smiles": "O[Si:1](F)(F)[F:2]", "etchant_smiles": "[OH3+:3]", "numbered_atoms": "1 is the centre, 2 leaves it, and 3 or an atom like it attacks. Protons on N, O, S and halogens are free to move, so the names are of the starting forms.", "total_charge": 1, "method": {"search": "A learned potential (OrbMol-v2), with a correction for the solvent that we fitted to DFT, searched at random for the complexes, intermediates and saddles, with protons passing directly or by way of the other molecules. It kept only paths on which the named etchant breaks the named bond, though a water may bind the centre too, and which leave the cluster's other bonds whole. So an attack by another of the molecules, on another bond or on a capping group may be faster. Most of that search ran on a quicker network that we taught to copy the potential, which then refined the lowest. All structures are closed shells, so no path by way of radicals, or of the solid's own electrons and holes, was searched.", "structures_and_vibrations": "B3LYP-D4 in PySCF, in a C-PCM continuum of water with SMD's radii (but at least 2 Å for metals), then converged the lowest candidates, followed each saddle downhill to both its ends by relaxations in short steps, and gave the vibrations, by differences of its forces. Its basis is def2-SVP on H to F, and def2-TZVP on heavier atoms without the main groups' f functions, with diffuse functions on N, chalcogens and halogens. Every structure, vibration and energy here is from DFT or beyond. ", "energies": "Final energies are single points by PySCF, in the def2-TZVPD basis with density fitting, in SMD's continuum of water at 25 °C, with SMD18's radii for Br and I and at least 2 Å for each metal. Elements past Kr have def2's scalar-relativistic core potentials, and there is no other relativity, no spin–orbit coupling and no counterpoise correction. The second continuum is C-PCM, with 1.2 times the van der Waals radii (1.32 Å for H, and at least 2.4 Å for metals) and no surface tensions. The values in a vacuum are on the same structures. There most ions with two or more negative charges don't bind their last electrons, which only the basis holds in. CCSD(T) is a composite estimate of its basis limit in a vacuum, with ωB97M-V's solvation energy added: Hartree–Fock in quadruple zeta, MP2's correlation extrapolated from triple and quadruple zeta (both by PySCF), and Psi4's DLPNO-CCSD(T) less its local MP2 in triple zeta, with its normal cut-offs, but for a tight one on pairs and looser ones on triples. The bases are jun-cc-pV(n+d)Z for H, B to F and Al to Cl, cc-pwCVnZ for the d block, and aug-cc-pwCVnZ less its highest diffuse shell for the heavier p block, with core potentials from Cu on. The d block's outer cores and the heavier p block's d shells are correlated, and other cores are frozen. On 14 small reactions of ours, the local approximation was 0.014 eV (0.6% of their mean size) from canonical CCSD(T) on average, and at most 0.04 eV (3%), and bound every complex a little too weakly.", "charges_and_bond_orders": "Charges, Wiberg's bond orders (both in intrinsic atomic orbitals) and frontier levels are ωB97M-V's in SMD. Atoms are numbered by their lines in that point's own structure, and angles are in degrees.", "free_energies": "A free energy adds to each method's energy the zero-point and thermal terms of a rigid rotor and harmonic oscillator, with Grimme's free-rotor entropy for soft modes, at 1 mol/L. Each state is the lowest arrangement that was found for it, with no symmetry number or entropy of conformers, so values are for one bond. Changes of conformer and of hydrogen bonds, the moves of protons away from an intermediate's centre or within the reactants' and products' complexes, and a metal's uptake of water are all taken to be fast.", "barriers_and_rates": "The barrier is the largest rise in free energy along the path, from the separate reactants, their complex, or any intermediate that is reached before that rise's top. B3LYP-D4, with estimated thermal terms, judges which minima off the path are so reached. But where such a minimum seemed deep enough to raise the barrier, and its way in lay within about 30 kJ/mol of that top, ωB97M-V at 25 °C settles it for all methods. Every method's barrier is along the path that is lowest by ωB97M-V, which needn't be its own lowest. Rates are Eyring's, with no tunnelling or recrossing. The continuum is that of pure water at 25 °C at every temperature, which is a rough stand-in for a hot or concentrated bath, and its own entropy is counted in the energy. Bringing molecules together costs a gas's entropy here, so a barrier from the separate reactants probably grows too fast with temperature, by roughly 15 kJ/mol in 100 K, and these rates give no reliable activation energy."}, "known_errors": "These calculations missed their check against measurements, in every method. On 31 measured rates of molecules in water, ωB97M-V's barriers are 13 kJ/mol (17%) off on average, which is over a hundredfold in rate. It orders 49 of 53 clearly different pairs of molecules' rates rightly, but its differences are about as far off as the measured ones are large. Against 19 etch rates of Si, Ge and their compounds, each taken as one site's barrier, it's 27 kJ/mol (30%) off, and orders only 16 of 21 clear pairs rightly, so it doesn't predict selectivities. Its 22 activation energies are 30 kJ/mol (51%) too low on average. No molecule tested an oxidation, fluoride's attack on Si, or any bond of Si or Ge but Si–O, and nothing tested HfO₂, ZrO₂, a low-k film or any III–V compound but AlN. H₃O⁺ has to stay beside the bond, and one of its own few waters attacks, so its barrier is probably higher than in a bath. Water's own path also runs in such a bath, so a barrier above water's doesn't mean that this etchant slows the step. In our own tests, three new searches in place of the one, with an earlier and less thorough way of following them up, moved 102 barriers by 4 kJ/mol (6%) on average, 13 of them by over 10, and by at most 26. Converging and vibrating the structures again in a triple-zeta basis on every atom moved 21 smaller cases' barriers by 1.2 kJ/mol (1.4%) on average, and by at most 4. The forces leave out the grid's response. Adding it, on a finer grid, moved 34 structures' free energies by 0.3 kJ/mol on average (0.4% of a typical barrier), and by at most 3.", "separate_reactants": {"about": "The zero of every level is the cluster alone at 1 mol/L, and the etchant together with its waters at 1 mol/L, each in the continuum.", "cluster": {"centre": "Si2", "centre's_charge": 2.16, "centre's_neighbours": [{"atoms": "Si2–F5", "group": "F, which leaves", "length_ang": 1.582, "bond_order": 0.66, "charge": -0.57, "hydrogen_bonds_accepted": 0}, {"atoms": "Si2–O1", "group": "OH", "length_ang": 1.594, "bond_order": 0.82, "charge": -0.9, "hydrogen_bonds_accepted": 0, "angle_from_the_leaving_atom": 108}, {"atoms": "Si2–F3", "group": "F", "length_ang": 1.586, "bond_order": 0.66, "charge": -0.57, "hydrogen_bonds_accepted": 0, "angle_from_the_leaving_atom": 108}, {"atoms": "Si2–F4", "group": "F", "length_ang": 1.586, "bond_order": 0.66, "charge": -0.57, "hydrogen_bonds_accepted": 0, "angle_from_the_leaving_atom": 108}], "highest_filled_eV": -13.021, "lowest_empty_eV": 0.587}, "etchant_with_its_waters": {"molecules": "H₃O⁺ + 3 H₂O", "highest_filled_eV": -12.24, "imaginary_modes_counted_as_real_per_cm": ["30i"]}}, "mechanism": "associative: the centre takes a new group, and the bond breaks afterwards", "lowest_path_found": [{"point": "the reactants' complex", "molecules": "SiHOF₃ + H₃O⁺ + 3 H₂O", "energy_without_thermal_terms_by_ωB97M-V_kJ_per_mol": -28.4, "centre": "Si2", "centre's_charge": 2.14, "centre's_neighbours": [{"atoms": "Si2–F5", "group": "F, which leaves", "length_ang": 1.592, "bond_order": 0.64, "charge": -0.56, "hydrogen_bonds_accepted": 1}, {"atoms": "Si2–O1", "group": "OH", "length_ang": 1.579, "bond_order": 0.87, "charge": -0.92, "hydrogen_bonds_accepted": 0, "angle_from_the_leaving_atom": 114}, {"atoms": "Si2–F3", "group": "F", "length_ang": 1.593, "bond_order": 0.64, "charge": -0.56, "hydrogen_bonds_accepted": 1, "angle_from_the_leaving_atom": 105}, {"atoms": "Si2–F4", "group": "F", "length_ang": 1.584, "bond_order": 0.66, "charge": -0.57, "hydrogen_bonds_accepted": 0, "angle_from_the_leaving_atom": 107}]}, {"point": "saddle 1", "what": "Between the two ends of its descents, Si2–O6 forms.", "unstable_mode_per_cm": "114i", "that_mode_mostly_changes": ["Si2–O6"], "free_energy_at_25_C_kJ_per_mol": {"ωB97M-V": 49.3, "PBE0-D3(BJ)": 51.4, "r²SCAN-D4": 45.7, "LC-ωPBE-D3(BJ)": 53.0, "CCSD(T)": 56.7, "ωB97M-V in C-PCM": 62.2}, "energy_without_thermal_terms_by_ωB97M-V_kJ_per_mol": -17.4, "centre": "Si2", "centre's_charge": 2.07, "centre's_neighbours": [{"atoms": "Si2–F5", "group": "F, which leaves", "length_ang": 1.601, "bond_order": 0.63, "charge": -0.58, "hydrogen_bonds_accepted": 0}, {"atoms": "Si2–O1", "group": "OH", "length_ang": 1.618, "bond_order": 0.79, "charge": -0.9, "hydrogen_bonds_accepted": 0, "angle_from_the_leaving_atom": 120}, {"atoms": "Si2–F3", "group": "F", "length_ang": 1.601, "bond_order": 0.63, "charge": -0.58, "hydrogen_bonds_accepted": 0, "angle_from_the_leaving_atom": 114}, {"atoms": "Si2–F4", "group": "F", "length_ang": 1.623, "bond_order": 0.6, "charge": -0.6, "hydrogen_bonds_accepted": 0, "angle_from_the_leaving_atom": 98}, {"atoms": "Si2–O6", "group": "OH₂", "length_ang": 2.223, "bond_order": 0.24, "charge": -0.69, "hydrogen_bonds_accepted": 1, "angle_from_the_leaving_atom": 80}]}, {"point": "intermediate 1", "what": "an adduct", "molecules": "SiH₃O₂F₃ + H₃O⁺ + 2 H₂O", "free_energy_at_25_C_kJ_per_mol": {"ωB97M-V": 44.9, "PBE0-D3(BJ)": 47.1, "r²SCAN-D4": 42.6, "LC-ωPBE-D3(BJ)": 47.9, "CCSD(T)": 52.1, "ωB97M-V in C-PCM": 63.9}, "energy_without_thermal_terms_by_ωB97M-V_kJ_per_mol": -36.5, "centre": "Si2", "centre's_charge": 2.06, "centre's_neighbours": [{"atoms": "Si2–F5", "group": "F, which leaves", "length_ang": 1.658, "bond_order": 0.57, "charge": -0.62, "hydrogen_bonds_accepted": 0}, {"atoms": "Si2–O1", "group": "OH", "length_ang": 1.661, "bond_order": 0.69, "charge": -0.86, "hydrogen_bonds_accepted": 1, "angle_from_the_leaving_atom": 95}, {"atoms": "Si2–F3", "group": "F", "length_ang": 1.618, "bond_order": 0.61, "charge": -0.59, "hydrogen_bonds_accepted": 0, "angle_from_the_leaving_atom": 93}, {"atoms": "Si2–F4", "group": "F", "length_ang": 1.618, "bond_order": 0.61, "charge": -0.59, "hydrogen_bonds_accepted": 0, "angle_from_the_leaving_atom": 93}, {"atoms": "Si2–O7", "group": "OH₂", "length_ang": 1.873, "bond_order": 0.41, "charge": -0.7, "hydrogen_bonds_accepted": 0, "angle_from_the_leaving_atom": 177}]}, {"point": "saddle 2", "what": "Between the two ends of its descents, H11 moves from O1 to O8.", "unstable_mode_per_cm": "524i", "that_mode_mostly_changes": ["O1–H11", "O8–H11"], "free_energy_at_25_C_kJ_per_mol": {"ωB97M-V": 61.2, "PBE0-D3(BJ)": 59.1, "r²SCAN-D4": 52.0, "LC-ωPBE-D3(BJ)": 59.9, "CCSD(T)": 72.7, "ωB97M-V in C-PCM": 85.9}, "energy_without_thermal_terms_by_ωB97M-V_kJ_per_mol": -6.1, "centre": "Si2", "centre's_charge": 2.03, "centre's_neighbours": [{"atoms": "Si2–F5", "group": "F, which leaves", "length_ang": 1.627, "bond_order": 0.6, "charge": -0.6, "hydrogen_bonds_accepted": 0}, {"atoms": "Si2–O1", "group": "OH", "length_ang": 1.86, "bond_order": 0.43, "charge": -0.74, "hydrogen_bonds_accepted": 2, "angle_from_the_leaving_atom": 85}, {"atoms": "Si2–F3", "group": "F", "length_ang": 1.671, "bond_order": 0.55, "charge": -0.63, "hydrogen_bonds_accepted": 0, "angle_from_the_leaving_atom": 92}, {"atoms": "Si2–F4", "group": "F", "length_ang": 1.627, "bond_order": 0.6, "charge": -0.6, "hydrogen_bonds_accepted": 0, "angle_from_the_leaving_atom": 115}, {"atoms": "Si2–O7", "group": "OH", "length_ang": 1.647, "bond_order": 0.74, "charge": -0.92, "hydrogen_bonds_accepted": 0, "angle_from_the_leaving_atom": 123}], "other_changing_bonds": [{"atoms": "O1–H11", "length_ang": 1.227, "bond_order": 0.4}, {"atoms": "O8–H11", "length_ang": 1.194, "bond_order": 0.43}]}, {"point": "intermediate 2", "what": "an adduct", "molecules": "SiH₂O₂F₃⁻ + 2 H₃O⁺ + H₂O", "free_energy_at_25_C_kJ_per_mol": {"ωB97M-V": 45.1, "PBE0-D3(BJ)": 42.8, "r²SCAN-D4": 36.3, "LC-ωPBE-D3(BJ)": 42.9, "CCSD(T)": 55.7, "ωB97M-V in C-PCM": 63.3}, "energy_without_thermal_terms_by_ωB97M-V_kJ_per_mol": -29.8, "centre": "Si2", "centre's_charge": 2.03, "centre's_neighbours": [{"atoms": "Si2–F5", "group": "F, which leaves", "length_ang": 1.692, "bond_order": 0.52, "charge": -0.65, "hydrogen_bonds_accepted": 0}, {"atoms": "Si2–O1", "group": "OH", "length_ang": 1.688, "bond_order": 0.64, "charge": -0.83, "hydrogen_bonds_accepted": 1, "angle_from_the_leaving_atom": 91}, {"atoms": "Si2–F3", "group": "F", "length_ang": 1.633, "bond_order": 0.6, "charge": -0.6, "hydrogen_bonds_accepted": 0, "angle_from_the_leaving_atom": 90}, {"atoms": "Si2–F4", "group": "F", "length_ang": 1.678, "bond_order": 0.52, "charge": -0.65, "hydrogen_bonds_accepted": 0, "angle_from_the_leaving_atom": 179}, {"atoms": "Si2–O7", "group": "OH", "length_ang": 1.689, "bond_order": 0.64, "charge": -0.83, "hydrogen_bonds_accepted": 1, "angle_from_the_leaving_atom": 91}], "imaginary_modes_counted_as_real_per_cm": ["8i"]}, {"point": "saddle 3", "what": "Between the two ends of its descents, Si2–F5 breaks and H19 moves from O6 to F5.", "unstable_mode_per_cm": "233i", "that_mode_mostly_changes": ["Si2–F5", "F5–H19", "O6–H19"], "free_energy_at_25_C_kJ_per_mol": {"ωB97M-V": 76.8, "PBE0-D3(BJ)": 75.8, "r²SCAN-D4": 69.4, "LC-ωPBE-D3(BJ)": 77.0, "CCSD(T)": 90.6, "ωB97M-V in C-PCM": 95.2}, "energy_without_thermal_terms_by_ωB97M-V_kJ_per_mol": 10.2, "centre": "Si2", "centre's_charge": 2.04, "centre's_neighbours": [{"atoms": "Si2–F5", "group": "F, which leaves", "length_ang": 2.253, "bond_order": 0.19, "charge": -0.59, "hydrogen_bonds_accepted": 1}, {"atoms": "Si2–O1", "group": "OH", "length_ang": 1.648, "bond_order": 0.7, "charge": -0.86, "hydrogen_bonds_accepted": 1, "angle_from_the_leaving_atom": 81}, {"atoms": "Si2–F3", "group": "F", "length_ang": 1.618, "bond_order": 0.6, "charge": -0.6, "hydrogen_bonds_accepted": 0, "angle_from_the_leaving_atom": 178}, {"atoms": "Si2–F4", "group": "F", "length_ang": 1.604, "bond_order": 0.63, "charge": -0.58, "hydrogen_bonds_accepted": 0, "angle_from_the_leaving_atom": 80}, {"atoms": "Si2–O7", "group": "OH", "length_ang": 1.618, "bond_order": 0.79, "charge": -0.9, "hydrogen_bonds_accepted": 0, "angle_from_the_leaving_atom": 82}], "other_changing_bonds": [{"atoms": "F5–H19", "length_ang": 1.177, "bond_order": 0.37}, {"atoms": "O6–H19", "length_ang": 1.173, "bond_order": 0.45}]}, {"point": "the products' complex", "molecules": "SiH₂O₂F₂ + HF + H₃O⁺ + 2 H₂O", "energy_without_thermal_terms_by_ωB97M-V_kJ_per_mol": -5.3, "centre": "Si2", "centre's_charge": 2.09, "centre's_neighbours": [{"atoms": "Si2–F5", "group": "FH, which leaves", "length_ang": 4.547, "bond_order": 0, "charge": -0.55, "hydrogen_bonds_accepted": 1}, {"atoms": "Si2–O1", "group": "OH", "length_ang": 1.605, "bond_order": 0.8, "charge": -0.9, "hydrogen_bonds_accepted": 1}, {"atoms": "Si2–F3", "group": "F", "length_ang": 1.593, "bond_order": 0.65, "charge": -0.57, "hydrogen_bonds_accepted": 0}, {"atoms": "Si2–F4", "group": "F", "length_ang": 1.59, "bond_order": 0.65, "charge": -0.57, "hydrogen_bonds_accepted": 0}, {"atoms": "Si2–O7", "group": "OH", "length_ang": 1.622, "bond_order": 0.75, "charge": -0.88, "hydrogen_bonds_accepted": 1}]}], "barrier": {"range_over_the_methods_kJ_per_mol": 25.8, "that_range_as_percent_of_ωB97M-V's_barrier": 34, "by_ωB97M-V_it_runs": "from the separate reactants to saddle 3", "its_parts_by_ωB97M-V_kJ_per_mol": {"energy_in_a_vacuum": 111.9, "the_continuum": -101.8, "zero_point_energy": 8.4, "thermal_enthalpy": -6.6, "minus_T_times_entropy": 64.9}, "the_same_rise_by_the_structures'_B3LYP-D4_kJ_per_mol": 66.1}, "rates": [{"celsius": 25, "barrier_by_ωB97M-V_kJ_per_mol": 76.8, "log10_of_the_rate_per_second_with_1_mol_per_L_of_etchant": {"ωB97M-V": -0.7, "PBE0-D3(BJ)": -0.5, "r²SCAN-D4": 0.6, "LC-ωPBE-D3(BJ)": -0.7, "CCSD(T)": -3.1, "ωB97M-V in C-PCM": -3.9}, "log10_of_the_dilute_rate_constant_from_the_separate_reactants_by_ωB97M-V_L_per_mol_s": -0.7}, {"celsius": 80, "barrier_by_ωB97M-V_kJ_per_mol": 88.6, "log10_of_the_rate_per_second_with_1_mol_per_L_of_etchant": {"ωB97M-V": -0.2, "PBE0-D3(BJ)": -0.1, "r²SCAN-D4": 0.9, "LC-ωPBE-D3(BJ)": -0.3, "CCSD(T)": -2.3, "ωB97M-V in C-PCM": -2.9}}, {"celsius": 160, "barrier_by_ωB97M-V_kJ_per_mol": 105.6, "log10_of_the_rate_per_second_with_1_mol_per_L_of_etchant": {"ωB97M-V": 0.2, "PBE0-D3(BJ)": 0.3, "r²SCAN-D4": 1.1, "LC-ωPBE-D3(BJ)": 0.2, "CCSD(T)": -1.4, "ωB97M-V in C-PCM": -2.0}}], "net_reaction": {"about": "That bond's reaction with the neutral reagent, between separate molecules in the continuum with no explicit water, each at 1 mol/L but for water, which is pure. Against eight measured equilibria, ωB97M-V's net reactions are 28 kJ/mol (109%) too favourable for the four in which HF replaces a borate's OH, and 6 (47%) off on average for the rest. Against the NBS tables (Wagman et al., J. Phys. Chem. Ref. Data 11, Suppl. 2, 1982), ωB97M-V in SMD hydrates a lone HF 14 kJ/mol (43%) too weakly, and a water 4 kJ/mol (16%) too strongly, which by itself makes the side with HF too high.", "smiles": "O + O[Si](F)(F)F >> F + O[Si](O)(F)F", "free_energy_at_25_C_kJ_per_mol": {"ωB97M-V": 19.9, "PBE0-D3(BJ)": 18.9, "r²SCAN-D4": 22.8, "LC-ωPBE-D3(BJ)": 18.0, "CCSD(T)": 22.4, "ωB97M-V in C-PCM": 17.2}, "energy_without_thermal_terms_by_ωB97M-V_kJ_per_mol": 29.2}, "other_saddles_or_held_points": {"about": "These are the structures' own B3LYP-D4 energies, with no thermal terms, above the reactants' complex. None is on the paths above.", "list": [{"between": ["the products' complex", "intermediate 1"], "is_a_saddle": true, "energy_kJ_per_mol": 53.3, "changing_bonds_ang": ["Si–F 2.28", "F–H 1.14", "O–H 1.21", "O–H 1.07", "O–H 1.40"]}]}, "starts_in_the_search": 8821, "series": ["Si–F, with OH or F on the centre, in which what changes is the number of F groups on the centre", "Si(OH)F₂–F with each etchant"], "structures_ang": {"the separate cluster": ["O -0.261 -1.011 -0.725", "Si -0.049 0.326 0.116", "F -0.227 0.130 1.680", "F 1.379 0.985 -0.089", "F -1.134 1.374 -0.359", "H 0.292 -1.803 -0.622"], "the reactants' complex": ["O 0.526 -1.596 -1.723", "Si 1.833 -0.943 -1.124", "F 1.924 0.636 -1.315", "F 3.105 -1.553 -1.844", "F 2.035 -1.187 0.437", "O -1.915 -1.177 -0.851", "O 0.194 -0.306 2.607", "O -1.354 0.749 0.863", "O -0.164 2.574 -0.481", "H -0.413 -1.443 -1.399", "H -2.540 -0.916 -1.550", "H -2.306 -1.962 -0.430", "H 0.488 0.318 3.291", "H 0.087 3.345 0.055", "H 1.007 -0.612 2.172", "H -0.717 0.346 1.563", "H -1.606 0.021 0.215", "H 0.673 2.221 -0.828", "H -0.859 1.485 0.342"], "saddle 1": ["O 1.424 -2.000 -1.797", "Si 1.680 -1.593 -0.252", "F 1.772 -0.050 0.166", "F 3.266 -1.934 -0.189", "F 1.201 -2.566 0.925", "O -0.477 -1.064 -0.173", "O -0.914 1.301 -1.442", "O -0.963 0.267 2.216", "O -0.900 2.377 0.922", "H 0.538 -1.906 -2.177", "H -1.115 -1.764 -0.390", "H -0.719 -0.274 -0.723", "H -1.729 1.454 -1.949", "H -0.882 2.045 -0.041", "H -0.185 1.547 -2.037", "H -0.220 0.157 2.833", "H -0.803 -0.375 1.484", "H -0.080 2.881 1.079", "H -0.893 1.498 1.546"], "intermediate 1": ["O -1.561 -0.779 0.074", "Si -1.844 0.615 -0.784", "F -2.136 1.998 0.004", "F -1.548 0.646 -2.375", "F -3.459 0.311 -1.011", "O 1.743 -0.838 -1.339", "O -0.033 1.050 -0.587", "O 0.977 0.972 1.914", "O 0.751 -1.477 1.001", "H -2.325 -1.362 0.209", "H 0.623 0.430 -1.013", "H 1.283 -1.392 0.145", "H 1.843 1.378 2.081", "H 2.676 -0.587 -1.447", "H 0.302 1.189 0.343", "H 0.959 -0.631 1.514", "H 1.538 -1.424 -2.087", "H 0.417 1.221 2.669", "H -0.207 -1.322 0.689"], "saddle 2": ["O -0.595 -0.004 -0.856", "Si -0.586 1.815 -1.247", "F -0.551 3.465 -1.511", "F -2.209 1.803 -1.138", "F 0.208 1.971 0.164", "O 1.693 -1.024 -0.170", "O 0.156 1.425 -2.664", "O -1.462 -0.766 1.268", "O 0.945 -1.569 2.215", "H -0.992 -0.554 -1.554", "H -1.083 -0.358 0.212", "H 1.922 -1.824 -0.679", "H 0.831 -0.630 -0.554", "H 1.375 -1.033 2.903", "H 0.359 2.178 -3.240", "H -1.862 -0.044 1.784", "H -0.648 -1.060 1.761", "H 1.025 -2.493 2.506", "H 1.476 -1.298 0.800"], "intermediate 2": ["O -1.446 -0.281 1.451", "Si -1.763 0.932 0.321", "F -2.394 2.350 0.829", "F -0.209 1.514 0.566", "F -3.321 0.323 0.065", "O 2.318 -0.639 -0.192", "O -1.387 0.730 -1.313", "O 0.927 0.369 -2.163", "O 0.849 -1.148 1.906", "H -2.155 -0.928 1.598", "H -2.079 0.341 -1.872", "H 0.806 -2.112 2.046", "H 1.323 1.221 -2.425", "H 1.425 -0.977 1.084", "H -0.055 0.548 -1.811", "H 2.796 -1.433 -0.490", "H 3.011 -0.010 0.077", "H 1.486 -0.012 -1.404", "H -0.130 -0.790 1.725"], "saddle 3": ["O 0.424 1.628 -0.207", "Si -0.981 1.650 0.655", "F -1.886 2.471 -0.405", "F -1.777 0.257 0.635", "F 0.302 0.467 2.080", "O 0.750 -1.738 1.403", "O -1.162 2.586 1.962", "O 0.642 0.140 -2.325", "O 0.023 -2.051 -1.189", "H 1.215 1.359 0.291", "H 0.551 0.811 -1.566", "H 0.502 -1.863 0.444", "H 1.703 -1.922 1.475", "H -0.936 -2.219 -1.226", "H -0.723 2.296 2.776", "H 0.005 0.379 -3.025", "H 0.371 -0.781 -1.931", "H 0.440 -2.833 -1.591", "H 0.535 -0.636 1.742"], "the products' complex": ["O 1.035 0.125 1.053", "Si 0.175 -0.944 1.885", "F 1.078 -2.043 2.601", "F -0.542 -0.163 3.071", "F -1.733 1.641 -1.332", "O -0.224 2.511 0.293", "O -0.901 -1.657 0.904", "O 1.645 -0.415 -1.505", "O -0.924 -0.754 -1.637", "H 1.376 -0.089 0.139", "H -1.085 2.044 -0.598", "H 0.282 1.748 0.657", "H -0.690 2.909 1.048", "H -1.447 -2.415 1.175", "H -1.056 -1.177 -0.741", "H 2.017 0.327 -2.011", "H 2.208 -1.182 -1.704", "H -1.298 0.187 -1.566", "H 0.085 -0.652 -1.732"]}, "run_times": ["search by a learned potential (OrbMol-v2) plus a model of solvation, 2 runs (13 to 19 atoms): 310 to 1,108 s each on 16 vCPUs (AMD EPYC).", "convergence of saddles, with the descents to their ends, by B3LYP-D4 in C-PCM water, in PySCF, 4 runs (19 atoms): 361 to 425 s each on 8 vCPUs (AMD EPYC).", "relaxation of the lowest candidates by B3LYP-D4 in C-PCM water, in PySCF, 4 runs (19 atoms): 198 to 243 s each on 8 vCPUs (AMD EPYC).", "vibrations by B3LYP-D4 in C-PCM water, in PySCF, 7 runs (19 atoms): 243 to 315 s each on 16 vCPUs (AMD EPYC, Intel Xeon).", "search by a learned potential (OrbMol-v2) plus a model of solvation, 4 runs (2 to 7 atoms): 10 to 118 s each on 4 vCPUs (AMD EPYC).", "relaxation of the lowest candidates by B3LYP-D4 in C-PCM water, in PySCF, 5 runs (2 to 13 atoms): 12 to 107 s each on 4 vCPUs (AMD EPYC).", "vibrations by B3LYP-D4 in C-PCM water, in PySCF, 5 runs (2 to 13 atoms): 7 to 149 s each on 4 vCPUs (AMD EPYC, Intel Xeon).", "def2-TZVPD single points in PySCF, in four functionals in SMD water, and in ωB97M-V also in C-PCM and a vacuum, 12 runs (2 to 19 atoms): 11 to 434 s each on 4 vCPUs (AMD EPYC, Intel Xeon)."]}